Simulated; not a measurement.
{"formula": "CdZnSn2As4", "space_group": "I-4", "property": "relaxed structure and formation energy", "method": {"name": "r²SCAN+rVV10", "program": "dft", "known_error": "On compounds with a large volume per atom in our tests, it missed measured formation enthalpies by 0.06 eV per atom and volumes by 1.7% on average. Its competing phases and elements may have used one too. Put on one zero, their energies agreed within 0.13 meV per atom in nine of ten, but about one magnetic run in fifty ended in another state."}, "notes": ["A learned potential took the relaxation's first steps, and DFT finished it. No distortion of lower symmetry was looked for, except any that an order of spins or orbitals brings, so the crystal may be unstable against one.", "The values with spin–orbit coupling rest on a further run, with no atom moved. All the others leave it out.", "The hull is built from a list of measured and predicted phases of these elements, in the same method. Most of those were relaxed by a learned potential and then loosely by DFT, which in a few left the potential's cell as it was.", "A label such as Sn1 counts that element's sites, in the structure's order.", "Our list of phases has no other structure of this formula, so none was compared.", "Its two gaps alone don't show whether spin–orbit coupling has inverted the bands."], "caution": "Some of these results are doubtful; see the notes after them.", "structure": {"cell": {"a": 5.968, "c": 11.874}, "sites": [["Cd", "2a", 0, 0, 0], ["Zn", "2c", 0, 0.5, 0.25], ["Sn", "2b", 0, 0, 0.5], ["Sn", "2d", 0, 0.5, 0.75], ["As", "8g", 0.2376, 0.26, 0.3698]], "relaxed_in": "r²SCAN+rVV10", "before_relaxation": {"source": "a calculated one from the Open Quantum Materials Database", "space_group": "I-4", "cell": {"a": 6.056, "c": 12.083}, "sites": [["Cd", "2a", 0, 0, 0], ["Zn", "2c", 0, 0.5, 0.25], ["Sn", "2b", 0, 0, 0.5], ["Sn", "2d", 0, 0.5, 0.75], ["As", "8g", 0.2377, 0.2606, 0.3699]]}}, "values": {"formation_energy_eV_per_atom": -0.209, "energy_above_hull_meV_per_atom": 6, "cohesive_energy_eV_per_atom": 2.98, "band_gap_eV": 0.15, "gap_is_direct": true, "least_direct_gap_eV": 0.15, "density_g_per_cm3": 5.61, "volume_Å3_per_atom": 26.43, "magnetic_order": "none", "formation_energy_with_spin_orbit_eV_per_atom": -0.207, "band_gap_with_spin_orbit_eV": 0.06, "least_direct_gap_with_spin_orbit_eV": 0.06, "dimensions_of_bonding": 3, "is_polar": false, "nearest_neighbours_Å": {"Zn–As": 2.47, "Sn–As": 2.61, "Cd–As": 2.63}, "neighbours": {"Cd": "4 As at 2.63 Å [CdAs₄ tetrahedron]", "Zn": "4 As at 2.47 Å [ZnAs₄ tetrahedron]", "Sn1": "4 As at 2.61 Å [SnAs₄ tetrahedron]", "Sn2": "4 As at 2.62 Å [SnAs₄ tetrahedron, angles 107 to 114°]", "As": "1 Zn at 2.47 Å, 2 Sn at 2.61 and 2.62 Å and 1 Cd at 2.63 Å"}, "lowest_mixture_of_other_formulas": [{"formula": "CdSnAs2", "space_group": "I-42d", "share_of_atoms": 0.5, "formation_energy_eV_per_atom": -0.181, "structure_is_from": "the Materials Project"}, {"formula": "ZnSnAs2", "space_group": "I-42d", "share_of_atoms": 0.5, "formation_energy_eV_per_atom": -0.249, "structure_is_from": "the Materials Project"}], "energy_above_that_mixture_meV_per_atom": 6}, "notes_on_the_results": {"notes": ["With a gap as narrow as this crystal's, r²SCAN+rVV10 can put the wrong valley lowest, as it does in Ge.", "Through its 4 As, Cd shares corners with 4 Zn and 8 Sn. Through its 4 As, Zn shares corners with 4 Cd and 8 Sn. Through its 4 As, each Sn shares corners with 4 Cd, 4 Zn and 4 Sn (Sn–As–Sn 107°).", "The formation energy is relative to hcp Cd, hcp Zn, grey Sn and grey As.", "No moments survive from a start with parallel spins.", "The band gap is direct, at Γ.", "In r²SCAN+rVV10, a gap as narrow as this crystal's is often half the real one, or less."]}, "run_times": {"relaxation_and_ground_state": ["The learned potential PET-MAD, first guess at the structure, which DFT may not use (8 atoms): 17 s on 4 vCPUs (AMD EPYC).", "r²SCAN+rVV10 single point, 6 runs (8 atoms): from 6 s (75 k-points) to 15 s (4×4×4 k-mesh, spin-polarised) on 4 vCPUs (AMD EPYC), summing to 64 s.", "r²SCAN+rVV10 relaxation (8 atoms, 200 k-points, 5 steps): 11 s on 16 vCPUs (AMD EPYC).", "r²SCAN+rVV10 single point with band energies (8 atoms, 128 k-points, bands at 97 k-points): 12 s on 16 vCPUs (AMD EPYC).", "r²SCAN+rVV10 single point with band energies, 2 runs (8 atoms, 128 k-points, bands at 3 k-points): 9 s each on 4 vCPUs (AMD EPYC).", "r²SCAN+rVV10+SOC single point with band energies, 2 runs (8 atoms, 75 k-points): 15 s (bands at 8 k-points) and 15 s (with a search for the band edges over many further k-points) on 16 vCPUs (AMD EPYC).", "Together these used 21 vCPU-minutes."]}}